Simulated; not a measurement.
{"title": "SF₄ replacing OH on (*O)₂Si(OH)₂, on α-quartz SiO₂(0001) with 9.7 geminal silanols per nm²", "sort": "exchange of an end group", "process": "chemical etching, by neutral molecules or atoms in a vacuum, with no ions, light or solvent", "equation": "(*O)₂Si(OH)₂ + SF₄(g) → (*O)₂SiF(OH) + SF₃(OH)(g)", "notation": "A star marks an atom that is bound to the rest of the solid, a dot a dangling bond, and (g) one molecule or atom in the gas.", "surface": "α-quartz SiO₂(0001) with 9.7 geminal silanols per nm².", "molecules": ["SF₄, sulfur tetrafluoride"], "series": [{"series": "A molecule breaks one of a surface atom's bonds (the proton's relay: none; the surface: α-quartz SiO₂(0001) with 9.7 geminal silanols per nm²; the site: 1; the bond: to OH; the atom's end groups: (OH)₂; the atom's bonds to the solid: 2)", "what_changes": "the etchant", "here": "SF₄"}], "method": {"slab": "The slab was cut from the bulk crystal, with five planes of Si. Its lowest layers are held at the bulk's places, and their cut bonds are capped with OH. Its top was annealed with the learned potential PET-MAD-S 1.6, and r²SCAN+rVV10 then chose among several forms. For this record DFT relaxed all but the 56 held atoms of the slab's 147 (Si₃₅H₂₈O₈₄), in a periodic cell of 12.88 by 12.88 Å at 120° (1.44 nm²) that is 27.5 Å high.", "dft": "Plane-wave PAW DFT, with a cutoff of 570 eV (around which the plane waves fade out), the Γ point alone, Gaussian smearing of 0.01 eV and a dipole correction. Each gas is one molecule in a box, at the same cutoff. Structures were converged on r²SCAN+rVV10's own forces, to 0.03 eV/Å unless a doubt says otherwise, by our optimiser, in which a learned potential only chooses the next point. Each energy is then a single point with a search for lower electronic states, magnetic ones included. The values in HSE06-D3(BJ), rev-vdW-DF2, RPBE and ωB97M-V are such single points on r²SCAN+rVV10's structures, and not those methods' own minima or saddles. RPBE has no dispersion term, so can put a state that dispersion binds, as it does a large adsorbed molecule, far too high.", "search": "Paths were searched with the potential PET-MAD (PET-MAD-S 1.6, learned from r²SCAN without spin), with D3(BJ) added. From 4 choices of reacting atoms it relaxed 179 poses with the bonds half made, tried to climb from 27 of them to saddles, and drove the bonds from 16 other starts, and found 35 paths, repeats included. 9 of the lowest paths were then tried in DFT. The record gives one that runs downhill from the gas if there is one, and otherwise the lowest, preferring those without side reactions. Each saddle has a negative curvature in DFT, and was followed down on both sides. A lower path, or another reaction altogether, may exist. Any barrier between the gas and the path's start wasn't searched for in DFT. Beside those counts, a second search from 40 new starts, with another learned potential, offered DFT two further paths. The path that is given came from it. The lowest product was also sought by a second search, from new starts.", "clusters": "A value “on a cluster” is the slab's in ωB97M-V, plus the named method's less ωB97M-V's on H4F4O4SSi, which is cut from each structure around the reacting atoms, with H on its 2 cut bonds. A gas is its own cluster. Those runs are the DFT code's, all-electron and scalar-relativistic, with the functionals in x2c-TZVPPall with added diffuse functions, and with no counterpoise correction. CCSD(T) is on restricted Hartree–Fock orbitals, with a frozen core and frozen natural orbitals, in x2c-TZVPPall, and MP2 adds the step to x2c-QZVPPall with diffuse functions, without extrapolating. Whatever the cluster leaves out, such as most of a molecule's binding by dispersion, stays the hybrid's. As a test of the cut, the change from r²SCAN+rVV10 to ωB97M-V in the barrier differs by 0.04 eV between cluster and slab, or 5% of that value. The lowest product has a cluster of its own, around its reacting atoms and any other changed bonds, which is cut from the surface before the step too. No test of that cut is given.", "zero_point_terms": "They are harmonic, from the vibrations of 12 atoms at and around the reacting bonds, with all the others held.", "warnings": "The optimiser's points go through the program's interface for dynamics, which can warn of a trajectory's energy whenever the search jumps to an unrelated structure. A real change of electronic state at a given structure shows against its single point, and is then listed as a doubt."}, "known_errors": ["Where 17 saddles from the same search were set against experiments, mostly for small molecules on silicon and metals, r²SCAN+rVV10's energy from the gas was off by 0.38 eV on average (70% of their mean size), and too low in 16. Against seven measured activation energies of eliminations from silanes, halodisilanes and germanes in the gas, r²SCAN+rVV10 with zero-point terms was off by 0.18 eV on average (8%), and missed our mark on the changes between like reactions (0.28 eV off, or about 100% of their mean size). On those molecules ωB97M-V (7%) and CCSD(T) (5%) met our marks. The highest step of one atom's removal didn't predict the measured activation energies of eight whole etches of Si and SiO₂, and missed our mark. Three of those, all by halogens or their atoms, had a stage for which no path to a stable product was found, and the other five were off by 0.8 eV on average (about 80%).", "In a random 44 steps with a whole barrier, a harder search from another seed moved that by a mean 0.04 eV (3%), and lowered no highest saddle by over 0.05 eV, but in two it found only a barrier 0.3 or 0.5 eV (5 or 48%) higher. Of eight with a partial or stray path, it lowered one by 1.05 eV (75% of those barriers' mean). Of 11 with no barrier, it gave a saddle in one. ", "Energies are electronic ones, extrapolated to no smearing, with no zero-point, thermal or entropy terms and no spin–orbit coupling. They hold for this slab and coverage, and the slab's size wasn't varied for this case."], "reacting_bonds": {"mechanism_searched": "The reacting Si atom gains F, and the O atom from which it parts gains SF₃.", "site_and_mechanism": "directly", "bonds_to_form": ["Si85–F151", "O140–S148"], "bonds_to_break": ["F151–S148", "Si85–O140"]}, "outcome": "Two saddles were found on the path.", "values": [{"quantity": "barrier", "definition": "The energy of saddle 2 less that of the path's start. It's the path's largest rise from a minimum to a later saddle. Each method takes its own largest such value, among the sound states that it calculated, so in CCSD(T) on a cluster and HSE06-D3(BJ) it's from the path's start to saddle 1.", "eV": {"r²SCAN+rVV10": 0.91, "CCSD(T) on a cluster": 1.1, "HSE06-D3(BJ)": 0.99, "rev-vdW-DF2": 0.92, "RPBE": 1.24, "ωB97M-V": 1.01}, "agreement": "The slab's 4 methods with dispersion span 0.10 eV, or 11% of r²SCAN+rVV10's value.", "zero_point_term_to_add_eV": {"r²SCAN+rVV10": 0.02}}, {"quantity": "saddle's energy from the gas", "definition": "The energy of saddle 2 less that of the reactants apart. It's negative where the saddle lies below the gas's level. Each method takes its own largest such value, among the sound states that it calculated, so in CCSD(T) on a cluster and HSE06-D3(BJ) it's from the reactants apart to saddle 1.", "eV": {"r²SCAN+rVV10": 0.59, "CCSD(T) on a cluster": 0.83, "HSE06-D3(BJ)": 0.74, "rev-vdW-DF2": 0.68, "RPBE": 1.37, "ωB97M-V": 0.71}, "agreement": "The slab's 4 methods with dispersion agree on the sign, and span 0.15 eV, or 25% of r²SCAN+rVV10's value. RPBE, without dispersion, has the same sign as r²SCAN+rVV10.", "zero_point_term_to_add_eV": {"r²SCAN+rVV10": 0.03}}, {"quantity": "reverse barrier", "definition": "The energy of saddle 2 less that of the path's end. It's the largest such rise on the way back from the path's end. Each method takes its own largest such value, among the sound states that it calculated, so in CCSD(T) on a cluster and HSE06-D3(BJ) it's from the path's end to saddle 1.", "eV": {"r²SCAN+rVV10": 0.85, "CCSD(T) on a cluster": 1.1, "HSE06-D3(BJ)": 0.94, "rev-vdW-DF2": 0.84, "RPBE": 1.26, "ωB97M-V": 0.94}, "agreement": "The slab's 4 methods with dispersion span 0.10 eV, or 12% of r²SCAN+rVV10's value.", "zero_point_term_to_add_eV": {"r²SCAN+rVV10": 0.01}}, {"quantity": "largest rise", "definition": "Each method's own largest rise from one state to a later one, between the reactants and the products, among the states that it calculated. In r²SCAN+rVV10 it's from the path's start to saddle 2.", "eV": {"r²SCAN+rVV10": 0.91, "CCSD(T) on a cluster": 1.1, "HSE06-D3(BJ)": 0.99, "rev-vdW-DF2": 0.92, "RPBE": 1.37, "ωB97M-V": 1.01}, "agreement": "The slab's 4 methods with dispersion span 0.10 eV, or 11% of r²SCAN+rVV10's value.", "zero_point_term_to_add_eV": {"r²SCAN+rVV10": 0.02}}, {"quantity": "adsorption energy", "definition": "The energy of the path's start less that of the reactants apart. It's negative where the gas binds, before it reacts. Only places near the reacting sites were searched.", "eV": {"r²SCAN+rVV10": -0.33, "CCSD(T) on a cluster": -0.28, "HSE06-D3(BJ)": -0.25, "rev-vdW-DF2": -0.24, "RPBE": 0.13, "ωB97M-V": -0.3}, "agreement": "The slab's 4 methods with dispersion agree on the sign, and span 0.09 eV, or 27% of r²SCAN+rVV10's value. RPBE, without dispersion, has the opposite sign to r²SCAN+rVV10.", "zero_point_term_to_add_eV": {"r²SCAN+rVV10": 0.01}}, {"quantity": "reaction energy", "definition": "The energy of the products apart less that of the reactants apart. It's negative where the step releases energy. The surface after was relaxed from this path's end, and may not be in its lowest form.", "eV": {"r²SCAN+rVV10": -0.29, "CCSD(T) on a cluster": -0.34, "HSE06-D3(BJ)": -0.28, "rev-vdW-DF2": -0.27, "RPBE": -0.41, "ωB97M-V": -0.27}, "agreement": "The slab's 4 methods with dispersion agree on the sign, and span 0.02 eV, or 7% of r²SCAN+rVV10's value. RPBE, without dispersion, has the same sign as r²SCAN+rVV10.", "zero_point_term_to_add_eV": {"r²SCAN+rVV10": 0.01}}, {"quantity": "reaction energy to the lowest product found", "definition": "The same equation's energy, to the lowest product of a separate search over sites and conformers, which a learned potential proposed and DFT relaxed. No path to that product was calculated. This case's series take this value. Its route or site: directly. In it Si85 is bonded to F151, O140, O78 and O77; F151 is bonded to Si85.", "eV": {"r²SCAN+rVV10": -0.39, "CCSD(T) on a cluster": -0.42, "HSE06-D3(BJ)": -0.38, "rev-vdW-DF2": -0.36, "RPBE": -0.46, "ωB97M-V": -0.36}, "agreement": "The slab's 4 methods with dispersion agree on the sign, and span 0.03 eV, or 8% of r²SCAN+rVV10's value. RPBE, without dispersion, has the same sign as r²SCAN+rVV10."}, {"quantity": "reaction energy before anything leaves", "definition": "The energy of the path's end less that of the reactants apart.", "eV": {"r²SCAN+rVV10": -0.26, "CCSD(T) on a cluster": -0.28, "HSE06-D3(BJ)": -0.19, "rev-vdW-DF2": -0.17, "RPBE": 0.11, "ωB97M-V": -0.23}, "agreement": "The slab's 4 methods with dispersion agree on the sign, and span 0.09 eV, or 35% of r²SCAN+rVV10's value. RPBE, without dispersion, has the opposite sign to r²SCAN+rVV10.", "zero_point_term_to_add_eV": {"r²SCAN+rVV10": 0.02}}, {"quantity": "desorption energy of what leaves, with its change to another shape", "definition": "The energy of the products apart less that of the path's end. It includes the surface's relaxation afterwards, and no barrier to it was searched for. The molecule also has another shape at the path's end than in the gas, with one F–S–F angle of 99° against 172°. The value includes that change, and so is no plain binding energy.", "eV": {"r²SCAN+rVV10": -0.03, "CCSD(T) on a cluster": -0.06, "HSE06-D3(BJ)": -0.09, "rev-vdW-DF2": -0.1, "RPBE": -0.52, "ωB97M-V": -0.04}, "agreement": "The slab's 4 methods with dispersion agree on the sign, and span 0.07 eV.", "zero_point_term_to_add_eV": {"r²SCAN+rVV10": -0.01}}], "rate_constants": {"about": "log₁₀ of rates in s⁻¹ over one saddle at one site, by harmonic transition-state theory. Each takes its method's energies, and r²SCAN+rVV10's quantum vibrations of the atoms that the zero-point terms cover, with those under 50 cm⁻¹ raised to that. The spread is that of the methods with dispersion. It isn't the whole error, since tunnelling, other paths, anharmonic motion and the other atoms' entropy are left out. None is given where a barrier is too low for the theory, or from a molecule that the method binds by under 3kT. They haven't been checked against measurements, and aren't rates of growth or etching.", "tables": [{"of": "From the gas over saddle 2. It's for a free site and an ideal gas at 1 Torr, and holds while adsorbed molecules mostly desorb again. None is given where they would mostly fill the site. In CCSD(T) on a cluster and HSE06-D3(BJ) another of the path's rises is larger, so there the step can be slower than this.", "rates": [{"celsius": 25, "log10_per_second": {"r²SCAN+rVV10": -10.7, "CCSD(T) on a cluster": -13.5, "HSE06-D3(BJ)": -12.8, "rev-vdW-DF2": -12.2, "RPBE": -23.9, "ωB97M-V": -12.8}, "spread_in_decades": 2.8}, {"celsius": 250, "log10_per_second": {"r²SCAN+rVV10": -6.0, "CCSD(T) on a cluster": -7.6, "HSE06-D3(BJ)": -7.2, "rev-vdW-DF2": -6.9, "RPBE": -13.5, "ωB97M-V": -7.2}, "spread_in_decades": 1.6}, {"celsius": 600, "log10_per_second": {"r²SCAN+rVV10": -3.3, "CCSD(T) on a cluster": -4.3, "HSE06-D3(BJ)": -4.1, "rev-vdW-DF2": -3.8, "RPBE": -7.9, "ωB97M-V": -4.0}, "spread_in_decades": 1.0}]}, {"of": "From the path's start over saddle 2. The molecule can desorb instead, so this doesn't rank gases by how readily they react. In CCSD(T) on a cluster and HSE06-D3(BJ) another of the path's rises is larger, so there the step can be slower than this.", "rates": [{"celsius": 25, "log10_per_second": {"r²SCAN+rVV10": -4.5, "CCSD(T) on a cluster": -6.4, "HSE06-D3(BJ)": -5.4, "rev-vdW-DF2": -4.6, "RPBE": null, "ωB97M-V": -6.1}, "spread_in_decades": 1.9}, {"celsius": 250, "log10_per_second": {"r²SCAN+rVV10": 2.1, "CCSD(T) on a cluster": 1.0, "HSE06-D3(BJ)": 1.6, "rev-vdW-DF2": 2.1, "RPBE": null, "ωB97M-V": 1.2}, "spread_in_decades": 1.1}, {"celsius": 600, "log10_per_second": {"r²SCAN+rVV10": 5.6, "CCSD(T) on a cluster": 5.0, "HSE06-D3(BJ)": 5.3, "rev-vdW-DF2": 5.6, "RPBE": null, "ωB97M-V": 5.1}, "spread_in_decades": 0.6}]}]}, "states": {"about": "All of these are r²SCAN+rVV10's, unless a key names another method. An atom's number is its place in the cell, and a bonded neighbour is any atom within about 1.3 times the sum of the covalent radii, which at a saddle can be a mere contact. Energies count from the surface before the step, with any arriving gas far away. An imaginary wavenumber is from DFT's curvature along a direction that the optimiser's model gave, so its size is a lower limit. Stiff vibrations are the harmonic ones above 1300 cm⁻¹, of the atoms around the reacting bonds alone. A slab's gap and edges are those of the whole thin slab at its k-points, surface states and underside included, so they aren't the material's own. Where a molecule has no bound empty level, its LUMO is a state of its box. The dipole is the whole cell's, and is positive where its positive end is on top.", "in_order": [{"state": "the surface before the step", "is": "a minimum", "lengths_Å": {"Si85–O140": 1.62}, "stiff_vibrations_per_cm": [3460, 3598], "bonded_neighbours_Å": {"Si85": "O140 1.62, O78 1.62, O77 1.62, O120 1.64", "O140": "H147 0.98, Si85 1.62"}, "bader_charges_e": {"Si85": 3.35, "O140": -1.5}, "gap_eV": {"r²SCAN+rVV10": 6.47, "HSE06-D3(BJ)": 7.65}, "band_edges_from_the_vacuum_eV": {"r²SCAN+rVV10": {"highest_filled": -8.38, "lowest_empty": -1.91}, "HSE06-D3(BJ)": {"highest_filled": -9.3, "lowest_empty": -1.64}}, "dipole_e_Å": -0.06}, {"state": "the arriving gas", "is": "a molecule of SF₄", "lengths_Å": {"F151–S148": 1.66}, "bonded_neighbours_Å": {"S148": "F149 1.56, F150 1.56, F152 1.66, F151 1.66", "F151": "S148 1.66"}, "bader_charges_e": {"S148": 2.69, "F151": -0.66}, "homo_lumo_gap_eV": {"r²SCAN+rVV10": 5.69, "HSE06-D3(BJ)": 7.04}}, {"state": "the path's start", "is": "a minimum", "energy_eV": -0.33, "lengths_Å": {"Si85–F151": 3.19, "O140–S148": 3.05, "F151–S148": 1.7, "Si85–O140": 1.62}, "stiff_vibrations_per_cm": [3396, 3570], "bonded_neighbours_Å": {"Si85": "O78 1.61, O77 1.62, O140 1.62, O120 1.64", "O140": "H147 0.98, Si85 1.62", "S148": "F150 1.56, F152 1.56, F149 1.66, F151 1.70", "F151": "S148 1.70"}, "bader_charges_e": {"Si85": 3.35, "O140": -1.5, "S148": 2.67, "F151": -0.66, "sum over the atoms from the gas": -0.02}, "gap_eV": {"r²SCAN+rVV10": 5.38, "HSE06-D3(BJ)": 6.77}, "dipole_e_Å": -0.11}, {"state": "saddle 1", "is": "a saddle", "energy_eV": 0.52, "lengths_Å": {"Si85–F151": 1.92, "O140–S148": 2.12, "F151–S148": 2.15, "Si85–O140": 1.69}, "angles_deg": {"S148–F151–Si85": 95, "O140–Si85–F151": 79, "F151–S148–O140": 65, "Si85–O140–S148": 104}, "imaginary_wavenumber_per_cm": 92, "stiff_vibrations_per_cm": [3253, 3669], "bonded_neighbours_Å": {"Si85": "O78 1.63, O120 1.65, O77 1.68, O140 1.69, F151 1.92", "O140": "H147 0.99, Si85 1.69, S148 2.12", "S148": "F152 1.55, F149 1.58, F150 1.60, O140 2.12", "F151": "Si85 1.92"}, "bader_charges_e": {"Si85": 3.36, "O140": -1.38, "S148": 2.62, "F151": -0.76}, "gap_eV": {"r²SCAN+rVV10": 4.95, "HSE06-D3(BJ)": 6.24}, "dipole_e_Å": 0.19}, {"state": "intermediate 1", "is": "a minimum", "energy_eV": 0.48, "lengths_Å": {"Si85–F151": 1.76, "O140–S148": 1.97, "F151–S148": 2.42, "Si85–O140": 1.74}}, {"state": "saddle 2", "is": "a saddle", "energy_eV": 0.59, "lengths_Å": {"Si85–F151": 1.69, "O140–S148": 1.84, "F151–S148": 2.69, "Si85–O140": 1.9}, "angles_deg": {"S148–F151–Si85": 89, "O140–Si85–F151": 79, "F151–S148–O140": 57, "Si85–O140–S148": 115}, "imaginary_wavenumber_per_cm": 62, "stiff_vibrations_per_cm": [3059, 3629], "bonded_neighbours_Å": {"Si85": "O120 1.65, O78 1.66, O77 1.67, O140 1.90, F151 1.69", "O140": "H147 1.00, S148 1.84, Si85 1.90", "S148": "F152 1.56, F149 1.56, F150 1.64, O140 1.84", "F151": "Si85 1.69"}, "bader_charges_e": {"Si85": 3.36, "O140": -1.25, "S148": 2.6, "F151": -0.86}, "gap_eV": {"r²SCAN+rVV10": 4.7, "HSE06-D3(BJ)": 6.1}, "dipole_e_Å": 0.09}, {"state": "the path's end", "is": "a minimum", "energy_eV": -0.26, "lengths_Å": {"Si85–F151": 1.59, "O140–S148": 1.65, "F151–S148": 4.27, "Si85–O140": 3.47}, "stiff_vibrations_per_cm": [3507, 3561], "bonded_neighbours_Å": {"Si85": "F151 1.59, O77 1.61, O78 1.61, O120 1.62", "O140": "H147 0.98, S148 1.65", "S148": "F149 1.59, F152 1.59, F150 1.70, O140 1.65", "F151": "Si85 1.59"}, "bader_charges_e": {"Si85": 3.36, "O140": -1.21, "S148": 2.6, "F151": -0.87}, "gap_eV": {"r²SCAN+rVV10": 5.43, "HSE06-D3(BJ)": 6.75}, "dipole_e_Å": -0.5}, {"state": "the surface after the step", "is": "a minimum", "lengths_Å": {"Si85–F151": 1.58}, "stiff_vibrations_per_cm": [3534], "bonded_neighbours_Å": {"Si85": "F151 1.58, O77 1.61, O78 1.61, O120 1.62", "F151": "Si85 1.58"}, "bader_charges_e": {"Si85": 3.36, "F151": -0.87}, "gap_eV": {"r²SCAN+rVV10": 6.26, "HSE06-D3(BJ)": 7.45}, "band_edges_from_the_vacuum_eV": {"r²SCAN+rVV10": {"highest_filled": -8.21, "lowest_empty": -1.95}, "HSE06-D3(BJ)": {"highest_filled": -9.14, "lowest_empty": -1.69}}, "dipole_e_Å": -0.1}, {"state": "the leaving gas", "is": "a molecule of HSOF₃", "lengths_Å": {"O140–S148": 1.58}, "stiff_vibrations_per_cm": [3686], "bonded_neighbours_Å": {"O140": "H147 0.97, S148 1.58", "S148": "F152 1.58, F149 1.65, F150 1.74, O140 1.58"}, "bader_charges_e": {"O140": -1.2, "S148": 2.59}, "homo_lumo_gap_eV": {"r²SCAN+rVV10": 6.15, "HSE06-D3(BJ)": 7.43}}]}, "structures": {"about": "Positions in Å of the reacting groups and the atoms that hold them, with the vacuum along +z. The minima and saddles are r²SCAN+rVV10's. The slab is periodic in its plane, so two bonded atoms may be printed a cell apart.", "the path's start": "O77 -4.87 10.08 12.99; O78 -2.71 11.32 13.79; Si85 -3.98 10.46 14.29; O120 -4.92 11.40 15.25; O140 -3.31 9.22 15.09; H147 -3.69 8.32 15.17; S148 -3.09 10.52 17.85; F149 -3.75 9.56 19.03; F150 -2.61 11.49 18.97; F151 -2.24 11.49 16.75; F152 -1.89 9.53 17.79", "saddle 1": "O77 -4.90 10.11 13.15; O78 -2.68 11.07 13.65; Si85 -3.97 10.52 14.48; O120 -5.06 11.52 15.23; O140 -3.81 9.01 15.22; H147 -4.13 8.11 14.99; S148 -3.72 9.48 17.29; F149 -4.34 8.10 17.74; F150 -3.41 9.97 18.78; F151 -2.87 10.97 15.99; F152 -2.29 8.89 17.17", "saddle 2": "O77 -4.80 9.95 13.22; O78 -2.78 11.22 13.71; Si85 -3.96 10.44 14.58; O120 -4.93 11.54 15.32; O140 -4.69 8.97 15.52; H147 -4.52 8.02 15.24; S148 -4.65 9.13 17.35; F149 -5.80 8.09 17.36; F150 -4.65 9.10 18.99; F151 -2.77 10.20 15.75; F152 -3.43 8.16 17.38", "the path's end": "O77 -4.89 10.11 12.97; O78 -2.71 11.34 13.79; Si85 -4.01 10.50 14.25; O120 -4.88 11.36 15.30; O140 -5.50 8.44 16.61; H147 -4.77 7.89 16.28; S148 -5.96 8.16 18.17; F149 -6.03 6.60 17.89; F150 -6.33 7.77 19.78; F151 -3.39 9.21 14.93; F152 -4.46 8.26 18.66"}, "run_times": ["search for the step's paths with the learned potential PET-MAD and D3(BJ) (152 atoms): 3,834 s on 16 vCPUs (Intel Xeon).", "starts for a second search with the learned potential PET-MAD and D3(BJ) (152 atoms): 514 s on 8 vCPUs (AMD EPYC).", "searches for saddles and their ends with a learned potential, and not DFT (152 atoms): 63 s on one shared H100.", "single points on a second search's paths with the learned potential PET-MAD and D3(BJ) (152 atoms): 168 s on 4 vCPUs (Intel Xeon).", "r²SCAN+rVV10 relaxation, with the learned potential PET-MAD choosing the steps, 9 runs (146 to 152 atoms): 33 to 205 s each on 16 vCPUs (AMD EPYC, Intel Xeon 6975P-C).", "r²SCAN+rVV10 single point, with a search for lower electronic states, 14 runs (146 to 152 atoms): 65 to 252 s each on 16 vCPUs (AMD EPYC, Intel Xeon, Intel Xeon Platinum 8259CL).", "r²SCAN+rVV10 relaxation of a molecule in the DFT code, with the learned potential PET-MAD choosing the steps, 3 runs (5 to 6 atoms): 26 to 84 s each on 8 vCPUs (AMD EPYC).", "r²SCAN+rVV10 single point of a molecule in the DFT code, with a search for lower electronic states, 3 runs (5 to 6 atoms): 24 to 45 s each on 8 vCPUs (AMD EPYC).", "r²SCAN+rVV10 search for saddles and their ends in the DFT code, with the learned potential PET-MAD choosing the steps, 3 runs (152 atoms): 591 to 3,043 s each on 16 vCPUs (AMD EPYC, Intel Xeon).", "search for the lowest product with the learned potential PET-MAD and D3(BJ) (152 atoms): 388 s on 16 vCPUs (Intel Xeon).", "first guesses at the step's saddles with the learned potential PET-MAD and D3(BJ) (152 atoms): 639 s on 16 vCPUs (AMD EPYC).", "relaxations with a learned potential, and not DFT (146 atoms): 21 s on one shared H100.", "checks of the proposed structures with the learned potential PET-MAD and D3(BJ) (152 atoms): 48 s on 8 vCPUs (Intel Xeon).", "rev-vdW-DF2 single point, with a search for lower electronic states, 2 runs (146 to 147 atoms): 45 to 122 s each on 16 vCPUs (AMD EPYC, Intel Xeon).", "RPBE single point, with a search for lower electronic states, 2 runs (146 to 147 atoms): 22 to 41 s each on 16 vCPUs (AMD EPYC).", "HSE06-D3(BJ) single point, with a search for lower electronic states, 2 runs (146 to 147 atoms): 12 to 13 s each on one H200.", "ωB97M-V single point, with a search for lower electronic states, 2 runs (146 to 147 atoms): 25 to 27 s each on one H200.", "rev-vdW-DF2 single point of a molecule in the DFT code, with a search for lower electronic states, 2 runs (5 to 6 atoms): 17 to 26 s each on 8 vCPUs (AMD EPYC).", "RPBE single point of a molecule in the DFT code, with a search for lower electronic states, 2 runs (5 to 6 atoms): 8 to 14 s each on 8 vCPUs (AMD EPYC).", "HSE06-D3(BJ) single point of a molecule in the DFT code, with a search for lower electronic states, 2 runs (5 to 6 atoms): 17 to 32 s each on 8 vCPUs (AMD EPYC).", "ωB97M-V single point of a molecule in the DFT code, with a search for lower electronic states, 2 runs (5 to 6 atoms): 55 to 141 s each on 8 vCPUs (AMD EPYC).", "rev-vdW-DF2 single points on 5 structures in the DFT code, with a search for lower electronic states (152 atoms): 318 s on 16 vCPUs (AMD EPYC).", "RPBE single points on 5 structures in the DFT code, with a search for lower electronic states (152 atoms): 219 s on 16 vCPUs (AMD EPYC).", "HSE06-D3(BJ) single points on 5 structures in the DFT code, with a search for lower electronic states (152 atoms): 79 s on one H200.", "ωB97M-V single points on 5 structures in the DFT code, with a search for lower electronic states (152 atoms): 161 s on one H200.", "r²SCAN+rVV10 force constants by finite differences in the DFT code, 6 runs (146 to 152 atoms): 282 to 929 s each on 16 vCPUs (AMD EPYC, Intel Xeon).", "r²SCAN+rVV10 force constants by finite differences in the DFT code, 2 runs (5 to 6 atoms): 89 to 176 s each on 8 vCPUs (AMD EPYC).", "single points of a molecule or a capped cluster in HSE06-D3(BJ), ωB97M-V, r²SCAN+rVV10, in a triple-zeta basis, in the DFT code, 9 runs (5 to 14 atoms): 4 to 15 s each on 8 vCPUs (AMD EPYC, AMD EPYC 9755, Intel Xeon).", "CCSD(T) of a molecule or a capped cluster in a triple-zeta basis, with MP2 in a quadruple-zeta one, in the DFT code, 5 runs (5 to 9 atoms): 11 to 45 s each on 8 vCPUs (AMD EPYC, AMD EPYC 9755).", "CCSD(T) of a molecule or a capped cluster in a triple-zeta basis, with MP2 in a quadruple-zeta one, in the DFT code, 4 runs (14 atoms): 32 to 48 s each on 32 vCPUs (AMD EPYC)."]}